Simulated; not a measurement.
{"film": "amorphous Ga–Zn oxide (Ga:Zn = 1:2)", "defect": "one added H", "method": "Plane-wave PAW DFT in VASP 6.6.1, with the potentials In_d, Ga_d_GW, Zn, O and H, at 450 eV, in a periodic amorphous cell of about 72 metal atoms, made self-consistent at the one k-point (¼, ¼, ¼). Each run begins with a rough one in PBEsol, which in a charged cell gives a BRMIX warning, as it starts from neutral atoms. Every run is a single point at a structure that r²SCAN relaxed in our DFT code, in a cell that a learned potential had quenched. A defect's structure is a minimum from a search about one site. It needn't be the lowest there, nor its charge the stable one. The cell has one defect for about 100 O, and a uniform background cancels any charge. Its O are matched to the perfect film's by the least movement, which also names any vacant site, and a distance from the defect is from the nearest of that site and its H. r²SCAN and LAK are meta-GGAs, and HSE06 is a screened hybrid. A quadrupole coupling, as NMR sees it, is C_Q = eQV_zz/h, where V_zz is the largest principal value in size of the electric field gradient at the nucleus, with the atoms at rest and no spin. η is that tensor's asymmetry, from 0 to 1, and near 1 the sign of C_Q means little. Q is 2.85783 for ²H, −25.58 for ¹⁷O, 772 for ¹¹⁵In, 107 for ⁷¹Ga and 122 for ⁶⁷Zn, in mb (Pyykkö, Mol. Phys. 116, 1328, 2018), the last good to 8%. The cores are frozen, so their polarisation is left out. The atoms described are any H, any hydroxyl's O, the nearest metal to any H on metal and, where electrons are trapped, the nearby metal or pair of metals whose spheres gain most s electrons in r²SCAN. Beside an H, those must also match the metals that hold the electrons in our DFT code. If that leaves no O or no metal, the most changed one is added, which is that within 4 Å whose 1s level the defect moves most, up or down. In, Ga and Zn count as bonded to O within 2.65, 2.35 and 2.5 Å, and to H within 2.45, 2.2 and 2.25, and H to O within 1.3.", "film's_making": "The film is modelled by 7 cubic, periodic and stoichiometric cells of 156 atoms, with no surface and no hydrogen of their own. A learned potential cooled each from a melt, at 30 K/ps from 1,900 to 700 K, at no pressure. Most compositions were cooled more slowly, but those like this one then tend to crystallise. 1 more of this film's cells was dropped for beginning to crystallise. r²SCAN relaxed the cells to zero pressure, though a cube keeps a shear stress of about 1 GPa, and aged them: it put a vacancy (neutral, and +2) or a proton at each O, or a hydride beside each metal atom, relaxed, undid that and relaxed again, and kept any form that was over 0.04 eV lower with no O–O or metal–metal bond. A wider search can still find lower ones. A sputtered or ALD film isn't made so, and its structure may differ.", "known_errors": "Against PySCF's r²SCAN with all electrons in 11 small molecules, the gradients at In, Ga and Zn were on average 10 to 12% too small with the usual potentials, and 2 to 4% with semicore ones, which free the next s and p shells. With either they were about 4% too small at O, and 3% too large at H. In four cells of amorphous InGaZnO₄, semicore potentials raised In's by 10%, Ga's by 9% and Zn's by 4%. No value here is corrected for that. In five defects' cells with the usual potentials, a cutoff of 600 eV or four k-points moved an element's in r²SCAN by under 1% on average. No larger cell was tried, and no second code has repeated a film.", "lab_check": "Against seven measured couplings of Zn, Ga and O in crystalline oxides and hydroxides, r²SCAN's median miss was 20%, which misses our bar of 15%, LAK's 20% and HSE06's 18%. r²SCAN's were 20 to 26% too small at three Ga, 43% at the one Zn, and up to 17% too large at three O. With semicore potentials, which we tried afterwards, its median miss was 18%. We found none at In or H, or in a film.", "series": "Quadrupole couplings: added H atoms in amorphous Ga–Zn oxide (Ga:Zn = 1:2)", "cell": {"name": "cell 2, site 95", "atoms_with_no_defect": "Ga24 Zn48 O84", "side_Å": 12.45, "film's_density_g/cm³": 5.14}, "charge": "−1", "hydrogen_is": "H on metal", "atoms_within_4_Å_of_the_defect_or_described_below,_by_their_numbers_in_this_cell,_xyz_in_Å": "H 156: 0.00 0.00 0.00; Zn 56: -0.03 -0.83 1.47; Zn 49: -1.32 1.07 0.26; O 72: 0.14 -1.98 -1.59; O 123: -1.09 0.67 2.25; O 99: -2.37 -0.15 -1.04; Zn 69: 1.86 -1.14 -1.44; Ga 18: -1.11 -0.79 -2.25; O 95: 2.51 0.46 -0.69; O 92: -0.67 2.51 -0.94; O 149: 1.79 -1.47 1.58; O 121: -1.15 -2.50 1.48; O 89: 1.14 2.69 1.50; O 98: -0.40 0.64 -3.27; Zn 34: -0.69 -3.29 -0.30; Ga 11: 0.64 3.46 -0.07; Ga 3: 3.54 0.46 0.80; Zn 41: -0.40 2.36 2.83; O 107: -3.20 1.95 0.88; Ga 0: -0.94 2.46 -2.86", "about_this_form": ["This form came from a search for H on metal, which usually isn't the lowest at this charge: in r²SCAN a hydroxyl beside a metal–metal bond is often lower."], "nuclei": [{"nucleus": "²H of atom 156", "is": "an H on metal", "neighbours_(and_how_many_O_each_metal_has)": "Zn at 1.69 Å (3 O), Zn at 1.72 Å (4 O); nearest O at 2.54 and 2.59 Å", "C_Q_MHz": {"r²SCAN": -0.04, "LAK": -0.042, "HSE06": -0.042}, "η": {"r²SCAN": 0.65, "LAK": 0.63, "HSE06": 0.65}}, {"nucleus": "¹⁷O of atom 123", "is": "the most changed O within 4 Å", "neighbours_(and_how_many_O_each_metal_has)": "Zn at 1.92 Å (4 O), Zn at 1.99 Å (3 O), Zn at 1.99 Å (5 O), Zn at 2.04 Å (4 O)", "from_the_defect_Å": 2.59, "in_the_perfect_film": "Zn at 1.91 Å (4 O), Zn at 1.92 Å (4 O), Zn at 1.96 Å (4 O), Zn at 2.15 Å (5 O)", "moved_from_there_Å": 0.21, "in_the_perfect_film_in_r²SCAN": {"C_Q_MHz": 3.81, "η": 0.3}, "C_Q_MHz": {"r²SCAN": 2.92, "LAK": 2.77, "HSE06": 3.03}, "η": {"r²SCAN": 0.41, "LAK": 0.46, "HSE06": 0.4}}, {"nucleus": "⁶⁷Zn of atom 56", "is": "the nearest metal to an H on metal", "neighbours": "O at 1.94, 1.99 and 2.01 Å; H at 1.69 Å; nearest metal Zn at 2.59 Å", "from_the_defect_Å": 1.69, "in_the_perfect_film": "O at 1.91, 1.92, 1.95 and 2.12 Å; nearest metal Zn at 2.75 Å", "moved_from_there_Å": 0.5, "in_the_perfect_film_in_r²SCAN": {"C_Q_MHz": 29.5, "η": 0.5}, "C_Q_MHz": {"r²SCAN": 16.8, "LAK": 17.1, "HSE06": 17.2}, "η": {"r²SCAN": 0.94, "LAK": 0.92, "HSE06": 0.94}}], "other_atoms_within_4_Å": {"columns": "the atom (and its neighbours), its distance from the defect in Å, C_Q in MHz in the perfect film in r²SCAN, the same here in r²SCAN, LAK and HSE06, and η here in r²SCAN", "rows": ["Zn 49 (4 O and 1 H, was 4 O) 1.72 -19.9 15.1 15.6 15.7 0.28", "O 72 (GaZn2) 2.54 5.16 5.57 5.27 5.72 0.17", "O 99 (Ga2Zn) 2.60 4.95 4.58 4.30 4.76 0.75", "Zn 69 (4 O) 2.62 -26.2 -32.8 -33.2 -34.0 0.72", "Ga 18 (4 O) 2.63 -10.7 -8.3 -8.3 -8.7 0.57", "O 95 (GaZn2) 2.65 4.42 5.15 4.86 5.32 0.26", "O 92 (Ga2Zn) 2.76 5.82 5.74 5.31 5.96 0.56", "O 149 (GaZn2) 2.81 -2.97 -3.35 -3.18 -3.50 0.96", "O 121 (Zn4) 3.12 1.28 -1.88 -1.77 -1.94 0.13", "O 89 (Ga2Zn) 3.29 5.07 5.10 4.76 5.28 0.96", "O 98 (Ga2Zn) 3.35 5.77 5.71 5.38 5.92 0.56", "Zn 34 (4 O) 3.37 26.7 26.5 27.0 27.0 0.69", "Ga 11 (4 O) 3.51 -10.9 -12.6 -12.7 -13.2 0.50", "Ga 3 (4 O) 3.66 27.8 28.9 29.1 29.9 0.41", "Zn 41 (4 O) 3.71 17.5 21.4 22.0 22.0 0.67", "O 107 (GaZn3) 3.85 -3.74 3.70 -3.61 -3.82 1.00", "Ga 0 (5 O) 3.88 -9.8 7.6 7.7 8.0 0.89"]}, "run_times": ["r²SCAN ground state, with core levels and field gradients, in VASP, 2 runs (156 to 157 atoms): 415 to 499 s each on 16 vCPUs (Intel Xeon).", "LAK ground state, with core levels and field gradients, in VASP (157 atoms): 490 s on 16 vCPUs (Intel Xeon).", "HSE06 ground state, with core levels and field gradients, in VASP (157 atoms): 3,783 s on 16 vCPUs (AMD EPYC)."]}